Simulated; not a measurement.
{"formula": "CsGeBr3", "space_group": "R3m", "property": "surface energy and band edges", "of": {"face": "(1 0 -1 4)", "terminations": ["2 Br, with Ge at 0.87 Å beneath it as cut", "Br, with Cs at 0.11 Å beneath it as cut"]}, "method": {"name": "r²SCAN+rVV10 on a slab", "program": "dft"}, "notes": ["The cut breaks 13.3 Cs–Br (3.92 to 4.01 Å) and 1.3 Ge–Br (2.55 Å) bonds per nm², besides 4.0 Ge–Br (3.05 Å) contacts, for the two new faces together.", "The slab's two sides differ, so its energy and stress are their means, and any pair of numbers is in the order of the terminations.", "The slab is bare and stoichiometric. A learned potential (PET-OMat) chose its cut.", "The remaining notes are on the crystal's structure and ground state.", "The gap of a halide in r²SCAN+rVV10 is typically 25 to 35% too narrow, by our tests."], "caution": "Some of these results are doubtful; see the notes after them.", "structure": {"cell": {"a": 7.827, "c": 9.849}, "sites": [["Cs", "3a", 0, 0, 0], ["Ge", "3a", 0, 0, 0.4767], ["Br", "9b", 0.1606, 0.8394, 0.3423]], "relaxed_in": "r²SCAN+rVV10", "starting_structure": "a calculated one from the Materials Project", "slab": {"atoms": 45, "thickness_A": 20.8, "surface_cell": {"a": 7.83, "b": 9.62, "gamma": 90.0}}}, "values": {"mean_surface_energy_J_per_m2": null, "ionisation_energy_eV": null, "electron_affinity_eV": null}, "ground_state": {"method": "r²SCAN+rVV10", "program": "dft", "energy_above_hull_meV_per_atom": 0, "magnetic_order": "none"}, "notes_on_the_results": {"notes": ["As cut, the slab has an electric field inside, from a polar cut or from charge that passes between its sides, and it wasn't relaxed. Another termination of this face needn't have one. Such a field tilts a slab's levels, and makes its energy depend on its thickness. So its figures are unreliable, and none is given as a value."], "on_the_method": {"known_error": "None applies, since it gives no value."}}, "run_times": {"this_property": ["The learned potential PET-OMat, first guess at the structure, which DFT may not use (5 atoms): 13 s on 4 vCPUs (AMD EPYC).", "The learned potential PET-OMat, screening and relaxations of candidate slabs, 5 runs (at most 128 atoms): from 53 s (1 face) to 2.7 min (12 faces) on 16 vCPUs (AMD EPYC), summing to 6.5 min.", "r²SCAN+rVV10 relaxation in a fixed cell, 2 runs (9 k-points, cell with vacuum): 30 s (20 atoms, 6 steps) and 47 s (30 atoms, 4 steps) on 16 vCPUs.", "r²SCAN+rVV10 single point, 10 runs (cell with vacuum): from 15 s (20 atoms, 16 k-points) to 63 s (20 atoms, 100 k-points) on 16 vCPUs (Intel Xeon), summing to 5.5 min.", "r²SCAN+rVV10 single point, 7 runs: from 5 s (5 atoms, 80 k-points) to 77 s (5 atoms, 1,200 k-points) on 4 vCPUs (Intel Xeon), summing to 2.5 min.", "r²SCAN+rVV10 single point with band energies (30 atoms, 12 k-points, bands at 29 k-points, cell with vacuum): 60 s on 16 vCPUs (AMD EPYC).", "r²SCAN+rVV10 single point with band energies, 2 runs (5 atoms, bands at 1 k-point): 7 s (108 k-points) and 7 s (54 k-points) on 4 vCPUs (Intel Xeon).", "HSE06 single point with band energies (5 atoms, 108 k-points, bands at 1 k-point): 16 s on 16 vCPUs (AMD EPYC).", "HSE06 single point (20 atoms, 6 k-points, cell with vacuum): 44 s on 16 vCPUs (Intel Xeon).", "Together these used 4.3 vCPU-hours.", "These runs were for 8 cuts of its faces together."]}}